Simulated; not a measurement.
{"formula": "CaY2Al", "space_group": "P4/mmm", "property": "Bader charges", "method": {"name": "r²SCAN, with Bader's analysis of the density", "program": "our DFT code", "known_error": "In our tests on over 100 crystals, our DFT code's and VASP's mean charges of an element differed by 0.01 e in the median, and by about 0.3 e at most, in perchlorates, where our DFT code's match a calculation with all the electrons."}, "notes": ["A Bader charge is not an oxidation state: in a salt it's usually smaller, and in an alloy it also counts how the atoms share the space.", "Our own script averages the atoms' charges, and gives any maximum of the density on a bond between two like atoms of a non-metal or metalloid to those atoms.", "Electrons between the atoms, as in an electride, count as an atom's unless the density has a maximum there."], "caution": "The crystal's structure or ground state is in some doubt; see the notes after the results.", "values": {"mean_charges_e": {"Ca": 1.05, "Y": 0.45, "Al": -1.95}, "mean_basin_volumes_Å3": {"Ca": 20.5, "Y": 32.9, "Al": 35.9}}, "structure": {"cell": {"a": 3.542, "c": 9.744}, "sites": [["Ca", "1a", 0, 0, 0], ["Y", "2h", 0.5, 0.5, 0.3088], ["Al", "1b", 0, 0, 0.5]], "relaxed_in": "r²SCAN", "starting_structure": "a calculated one from the Alexandria database"}, "ground_state": {"method": "r²SCAN", "program": "our DFT code", "energy_above_hull_meV_per_atom": 89, "magnetic_order": "ferromagnetic", "kind_of_order_is_decided_in_this_method": false}, "notes_on_the_results": {"notes": ["The remaining notes are on the crystal's structure and ground state.", "The magnetic order is undecided, since no order with opposed spins was tried. DFT often gives a metal weak moments that the real one lacks, so this one's may not be real."]}, "run_times": {"this_property": ["Our DFT code, r²SCAN single point with Bader charges (4 atoms, 1,690 k-points, spin-polarised): 60 s on 4 vCPUs (AMD EPYC)."]}}